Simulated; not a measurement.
{"formula": "Ni(N2H5)2(SO4)2", "space_group": "P-1", "property": "surface energy and band edges", "of": {"face": "(0 0 1)", "termination": "H, with H at 0.31 Å and 2 O at 0.63 Å beneath it as cut"}, "method": {"name": "r²SCAN+U+rVV10 (U = 2.4 eV on Ni) on a slab, with HSE06 for the band edges that are marked so", "program": "dft", "known_error": "Magnets with a gap are untested, and on ten faces of other crystals ionisation energies were on average 0.8 eV too low in r²SCAN and 0.4 eV off in HSE06, and up to 1.7 and 1.1 too low. No slab in those tests had a U."}, "notes": ["The slab was started in the crystal's magnetic order, and no other was tried at the face.", "Layers, chains or molecules can stay where the learned potential left them, with forces under the limit, so the outer atoms' moves are unsure.", "The moments are sizes, for each element's outermost atoms, however deep those lie. Each is within a sphere whose radius is about 0.4 of its atom's shortest bond, so a change in that bond at the face changes the value by that alone.", "The cut breaks only hydrogen bonds, 13.4 H···O (1.72 to 2.08 Å) per nm², for the two new faces together.", "With a U, the d or f electrons at a face may have several states, and no other was sought.", "The slab is bare and stoichiometric. A learned potential (PET-OMat) chose its cut and starting positions, from which r²SCAN+U+rVV10 relaxed it, with its middle held. A reconstruction may have been missed.", "The remaining notes are on the crystal's structure and ground state.", "In our tests on oxides of divalent Mn or Ni, the gap in r²SCAN with a U was mostly too narrow, by up to 1.8 eV.", "r²SCAN+U+rVV10 can choose the wrong magnetic order, or give one to a crystal that really has none."], "structure": {"cell": {"a": 5.234, "b": 5.774, "c": 7.217, "alpha": 89.65, "beta": 105.53, "gamma": 99.59}, "sites": [["Ni", "1a", 0, 0, 0], ["N", "2i", 0.0721, 0.8394, 0.2624], ["N", "2i", 0.2286, 0.6535, 0.2815], ["H", "2i", 0.1093, 0.2366, 0.7182], ["H", "2i", 0.1668, 0.951, 0.3788], ["H", "2i", 0.1166, 0.5112, 0.1932], ["H", "2i", 0.2766, 0.6019, 0.4238], ["H", "2i", 0.402, 0.7144, 0.2437], ["S", "2i", 0.3667, 0.7608, 0.7884], ["O", "2i", 0.1487, 0.7374, 0.8903], ["O", "2i", 0.3143, 0.5457, 0.6632], ["O", "2i", 0.359, 0.97, 0.6713], ["O", "2i", 0.3709, 0.226, 0.0658]], "relaxed_in": "r²SCAN+U+rVV10 (U = 2.4 eV on Ni)", "starting_structure": "a measured one from the Crystallography Open Database", "slab": {"atoms": 150, "thickness_A": 20.8, "surface_cell": {"a": 7.12, "b": 8.41, "gamma": 84.3}}}, "values": {"surface_energy_J_per_m2": 0.37, "ionisation_energy_eV": 6.18, "electron_affinity_eV": 1.95, "ionisation_energy_hse06_eV": 6.94, "electron_affinity_hse06_eV": 1.41, "gap_at_face_eV": 4.22, "tensile_surface_stress_averaged_over_directions_N_per_m": 0.5, "outer_atoms_move_out_from_slab_middle_A": {"H": -0.17}, "moment_within_spheres_of_topmost_atoms_μB": {"Ni": 1.71}, "their_moment_within_spheres_in_the_crystal_μB": {"Ni": 1.72}}, "ground_state": {"method": "r²SCAN+U+rVV10", "program": "dft", "energy_above_hull_meV_per_atom": 85, "magnetic_order": "antiferromagnetic"}, "run_times": {"this_property": ["The learned potential PET-OMat, first guess at the structure, which DFT may not use (50 atoms): 11 s on 4 vCPUs (AMD EPYC).", "The learned potential PET-OMat, screening and relaxations of candidate slabs, 6 runs: from 10 s (at most 96 atoms) to 36 min (at most 200 atoms, 13 faces) on 16 vCPUs, summing to 53 min.", "r²SCAN+U+rVV10 relaxation in a fixed cell, 6 runs (spin-polarised, cell with vacuum): from 88 s (100 atoms, 6 k-points, 8 steps) to 5.7 min (250 atoms, 4 k-points, 9 steps) on 16 vCPUs (Intel Xeon), summing to 17 min.", "r²SCAN+U+rVV10 single point, 12 runs (spin-polarised): from 10 s (50 atoms, 45 k-points) to 3.9 min (250 atoms, 9 k-points, cell with vacuum) on 16 vCPUs, summing to 16 min.", "r²SCAN+U+rVV10 single point with band energies, 5 runs (spin-polarised): from 12 s (50 atoms, 3×3×3 k-mesh, bands at 1 k-point) to 4.6 min (150 atoms, 9 k-points, bands at 20 k-points, cell with vacuum) on 16 vCPUs (Intel Xeon), summing to 13 min.", "HSE06 single point with band energies (50 atoms, 18 k-points, bands at 2 k-points, spin-polarised): 1.7 min on 16 vCPUs (Intel Xeon).", "HSE06 single point, 3 runs (4 k-points, spin-polarised, cell with vacuum): from 3.7 min (100 atoms) to 12 min (150 atoms) on 16 vCPUs (Intel Xeon), summing to 20 min.", "Together these used 32 vCPU-hours.", "These runs were for 3 cuts of its faces together."]}}